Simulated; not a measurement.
{"formula": "CeYTe3", "space_group": "Cmcm", "property": "effective masses", "method": {"name": "r²SCAN+rVV10 without spin–orbit coupling or phonons, as the bare bands' conductivity masses, averaged over each edge's carriers at 300 K", "program": "The DFT code and BoltzTraP2 26.3.1", "known_error": "We have no test on magnets or on f bands, whose masses depend strongly on the functional."}, "notes": ["A carrier's mass is the harmonic mean over directions.", "The distance to the next band is the least at one k-point, among the states within 0.1 eV of the edge.", "The masses are averaged over magnetic domains.", "The moments are held in their order, which a real crystal may have lost at 300 K. Another order, even of nearly the same energy, can halve or double a heavy mass.", "Coordinates of k are in the reciprocal axes of the conventional cell.", "The remaining notes are on the crystal's structure and ground state.", "r²SCAN leaves the 4f electron of trivalent Ce at the Fermi level, which can make an insulator a metal. A partly filled 4f shell has several states in r²SCAN, and a calculation can end in one that is up to 0.1 eV per atom above the lowest.", "Beside the open 4f shell of trivalent Ce, Eu or Yb, the gap in r²SCAN+rVV10 usually opens at the 4f levels, and was 4 to 8 times too narrow in our tests on five oxides.", "With spin–orbit coupling a gap in r²SCAN+rVV10 is usually too narrow, so it needn't be nearer the real one than the gap without.", "r²SCAN+rVV10 can choose the wrong magnetic order, or give one to a crystal that really has none."], "caution": "Some of these results are doubtful; see the notes after them.", "values": {"electron_mass_mₑ": 0.59, "electron_masses_by_direction_mₑ": {"along a": 0.36, "along c": 0.8, "along b": 0.94}, "electron_density_of_states_mass_mₑ": 0.65, "effective_density_of_conduction_states_at_300_K_per_cm3": 1.3e+19, "conduction_bottom_at": "zone-boundary point k = (0, 1, 0)", "distance_to_the_next_conduction_band_of_its_spin_eV": 0.36, "hole_mass_mₑ": 0.53, "hole_masses_by_direction_mₑ": {"along c": 0.29, "along b": 0.82, "along a": 0.94}, "hole_density_of_states_mass_mₑ": 0.55, "effective_density_of_valence_states_at_300_K_per_cm3": 1e+19, "valence_top_at": "Γ", "distance_to_the_next_valence_band_of_its_spin_eV": 0.07}, "structure": {"cell": {"a": 4.329, "b": 14.207, "c": 10.812}, "sites": [["Ce", "4c", 0, 0.2494, 0.25], ["Y", "4a", 0, 0, 0], ["Te", "4c", 0, 0.9112, 0.25], ["Te", "8f", 0, 0.3545, 0.5638]], "relaxed_in": "r²SCAN+rVV10", "starting_structure": "a calculated one from the Open Quantum Materials Database"}, "ground_state": {"method": "r²SCAN+rVV10", "program": "dft", "energy_above_hull_meV_per_atom": 12, "magnetic_order": "antiferromagnetic", "kind_of_order_is_decided_in_this_method": false}, "notes_on_the_results": {"notes": ["Spin–orbit coupling, which is left out, takes much of r²SCAN+rVV10's gap, so the real masses may be far from these, and even several times lighter.", "The gap of these bands, 0.28 eV, is well under HSE06's, 0.53, so a light band's mass is probably too light.", "The conduction band may be cerium's 4f, which r²SCAN misplaces.", "The remaining notes are on the crystal's structure and ground state.", "The magnetic order is undecided, since the lowest states are too close to rank with confidence.", "The gap depends on the order: in r²SCAN+rVV10 and on the same k-points, another state, with a net moment of 1.0 μB per formula unit, has a gap that is 0.07 eV narrower.", "A distortion to a lower symmetry shifts atoms by up to 0.02 Å, which is averaged out in the structure that is given."]}, "run_times": {"this_property": ["r²SCAN+rVV10 single point with band energies, 6 runs (10 atoms, 108 k-points, spin-polarised): from 3.2 min (bands at 62 k-points) to 7.0 min (bands at 320 k-points) on 16 vCPUs (Intel Xeon), summing to 29 min.", "BoltzTraP2, band interpolation and Boltzmann transport (10 atoms, 12 bands, 666 irreducible k-points): 26 s on 4 vCPUs (Intel Xeon).", "Together these used 7.7 vCPU-hours."]}}